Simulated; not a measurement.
{"formula": "RbCrF5", "space_group": "Pmc2_1", "property": "magnetic ordering temperature, exchange couplings and magnons", "method": {"name": "r²SCAN+U (U = 1 eV on Cr) fit to collinear orders' energies, with a classical Monte Carlo", "program": "The DFT code and UppASD 6.0.2", "known_error": "On oxides and fluorides with a U it was mostly too low, and came within a quarter of the measured ordering temperature for 7 of 9 in our first test but only 1 of 11 in a second, where it gave 0.1 to 2 times the measured one, and it was far too high for a ferromagnetic iodide."}, "notes": ["These values belong to the calculated collinear order, which may well not be the real one, and another order would have others.", "The couplings are from the energies of collinear orders, with the relaxed crystal held. 13 runs were made, in cells of up to 56 atoms. The k-meshes have 12 to 24 points.", "The Curie–Weiss temperature is much rougher than an ordering temperature, and can have the wrong sign where couplings compete.", "A coupling's neighbours are the number of such pairs that an atom of its first site has, on average.", "With the same couplings, quantum spins S would have mean-field and Curie–Weiss temperatures (S + 1)/S times as large as these classical ones.", "With a U the couplings and magnons may still be too strong. Classical spins order too low, which can hide that in the temperature.", "An element's sites are numbered as they come in the structure.", "The remaining notes are on the crystal's structure and ground state.", "In our tests on five chlorides and bromides, the gap in r²SCAN with a U was up to 1.5 eV too narrow. We have tested no fluoride, whose gap may be several eV too narrow.", "r²SCAN+U can choose the wrong magnetic order, or give one to a crystal that really has none."], "structure": {"cell": {"a": 5.605, "b": 7.697, "c": 9.975}, "sites": [["Rb", "2a", 0, 0.122, 0], ["Rb", "2b", 0.5, 0.3772, 0.3492], ["Cr", "2a", 0, 0.4188, 0.6496], ["Cr", "2b", 0.5, 0.1167, 0.7451], ["F", "2a", 0, 0.2388, 0.5401], ["F", "2a", 0, 0.4425, 0.293], ["F", "2b", 0.5, 0.1516, 0.5705], ["F", "2b", 0.5, 0.154, 0.9212], ["F", "4c", 0.2275, 0.4601, 0.0672], ["F", "4c", 0.248, 0.295, 0.7509], ["F", "4c", 0.274, 0.0462, 0.2488]], "relaxed_in": "r²SCAN+U (U = 1 eV on Cr)", "starting_structure": "a calculated one from the Materials Project"}, "values": {"neel_temperature_K": null, "mean_field_temperature_K": null, "curie_weiss_temperature_K": -14, "model_keeps_the_order": null, "magnon_bandwidth_meV": null, "mean_spins_with_what_they_induce_μB": {"Cr1": 2.0, "Cr2": 2.0}, "chief_couplings": [{"pair": "Cr1–Cr2", "distance_Å": 3.76, "neighbours": 2, "spins": "opposed", "J_meV": -1.75}, {"pair": "Cr1–Cr1", "distance_Å": 5.14, "neighbours": 2, "spins": "opposed", "J_meV": 0.02}, {"pair": "Cr1–Cr1", "distance_Å": 5.6, "neighbours": 2, "spins": "parallel", "J_meV": -0.09}, {"pair": "Cr2–Cr2", "distance_Å": 5.3, "neighbours": 2, "spins": "opposed", "J_meV": -0.05}, {"pair": "Cr2–Cr2", "distance_Å": 5.6, "neighbours": 2, "spins": "parallel", "J_meV": -0.07}]}, "ground_state": {"method": "r²SCAN+U", "program": "dft", "energy_above_hull_meV_per_atom": 0, "magnetic_order": "antiferromagnetic"}, "notes_on_the_results": {"notes": ["They are fitted to E = −Σ J e·e over pairs of unit vectors, so a positive J favours parallel spins. There are 7 couplings, out to 6.1 Å, which take in those of longer bonds. Of the couplings, 2 are too small to tell from none, and taken as none. The fit misses the energies by 0.02 meV per spin, where those energies span 3.6 meV per spin.", "All of one atom's couplings add up to: Cr1 +3.29, Cr2 +3.46 meV. In such a sum each counts as positive where it favours this order. In the model, parallel spins lie 3.5 meV per spin above this order, with the structure held.", "Cooled in UppASD, the model ends in another collinear order, 0.02 meV per spin below this order. That gain is 1.2% of the cooled state's energy. In that state the Cr1–Cr1 pairs at 5.14 Å that are opposed in this order have a mean cosine of +1.00. The gain is under twice what the fit misses its own energies by, so it doesn't show which state is really lower.", "In a classical Monte Carlo (UppASD) the cooled state orders at 2.4 K, against 13 K in mean field. Since that state isn't the collinear order that was calculated, neither of its temperatures is given as a value."]}, "run_times": {"this_property": ["r²SCAN+U single point, 11 runs (spin-polarised): from 17 s (28 atoms, 24 k-points) to 51 s (56 atoms, 12 k-points) on 16 vCPUs (AMD EPYC), summing to 6.8 min.", "r²SCAN+U single point, 2 runs (28 atoms, 24 k-points, spin-polarised): 47 to 57 s each on 4 vCPUs (AMD EPYC).", "UppASD, classical Heisenberg Monte Carlo temperature scan with the model's ground state (4 spins and 12 couplings per cell, supercells of some thousands of spins): 24 s on 16 vCPUs (Intel Xeon).", "Together these used 2.0 vCPU-hours."]}}